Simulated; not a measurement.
{"formula": "GdPS4", "space_group": "I4_1/acd", "property": "band gap", "method": {"name": "HSE06, without phonons or spin–orbit coupling", "program": "dft", "known_error": "In our tests on 150 semiconductors to which it gave 1 to 4 eV, HSE06 missed the measured gap by 0.3 eV on average, and was up to about 1 eV too narrow in ionic ones."}, "notes": ["HSE06's band edges were sought on its k-mesh, at points where the ground state's bands lie at or near their edges, and where its own levels pointed to a narrower gap. So a place that symmetry doesn't fix is usually taken from those bands, and is only rough.", "HSE06 with spin–orbit coupling isn't set up here for magnets.", "Coordinates of k are in the reciprocal axes of the conventional cell.", "The remaining notes are on the crystal's structure and ground state.", "r²SCAN can choose the wrong magnetic order, or give one to a crystal that really has none."], "caution": "The crystal's structure or ground state is in some doubt; see the notes after the results.", "structure": {"origin_choice": 2, "cell": {"a": 10.809, "c": 19.174}, "sites": [["Gd", "8a", 0, 0.25, 0.375], ["Gd", "8b", 0, 0.25, 0.125], ["P", "16e", 0.0375, 0, 0.25], ["S", "32g", 0.0664, 0.0035, 0.8385], ["S", "32g", 0.0896, 0.1133, 0.0029]], "relaxed_in": "r²SCAN", "starting_structure": "a measured one from the Crystallography Open Database"}, "values": {"band_gap_eV": 3.29, "gap_type": "indirect, but nearly direct", "valence_top_at": "zone-boundary point k = (0, 0, 1)", "conduction_bottom_at": "near k = (0.33, 0, 1)", "least_direct_gap_eV": 3.3, "least_direct_gap_at": "near k = (0.2, 0, 1)", "band_gap_with_spin_orbit_eV": null}, "ground_state": {"method": "r²SCAN", "program": "dft", "energy_above_hull_meV_per_atom": 0, "band_gap_eV": 2.48, "magnetic_order": "antiferromagnetic", "kind_of_order_is_decided_in_this_method": false}, "notes_on_the_results": {"notes": ["At their nearest, the two edges' k-points lie 0.19 Å⁻¹ apart.", "The remaining notes are on the crystal's structure and ground state.", "Learned potentials relaxed some other structures of this formula and put them higher, and DFT didn't calculate them, so one may still be lower.", "The magnetic order is undecided, since the lowest states are too close to rank with confidence.", "The gap depends on the order: in r²SCAN and on the same k-points, another state, with a net moment of 1.8 μB per formula unit, has a gap that is 0.06 eV narrower."]}, "run_times": {"this_property": ["HSE06 single point with band energies (48 atoms, 9 k-points, bands at 5 k-points, spin-polarised): 2.2 min on 32 vCPUs (AMD EPYC)."]}}